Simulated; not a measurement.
{"formula": "InVO4", "space_group": "P2/c", "property": "point defect", "of": {"defect": "In vacancy"}, "method": {"name": "r²SCAN supercell at one k-point, searched from several starting structures in PBEsol, corrected for its size, and set against HSE06's band edges", "program": "VASP 6.6.1, with our DFT code for the band edges and the permittivity, and pydefect 0.10.1 for the correction", "known_error": "This sort of defect wasn't checked systematically, but donors' levels deeper than 0.1 eV were 0.4 eV from measured ones on average, and anion vacancies' 0.6 eV; formation energies were 0.5 eV off for Schottky and Frenkel pairs, nearly all in halides, and a like calculation of neutral oxygen vacancies was 0.8 eV off."}, "notes": ["Charges from +3 to −3 were calculated, in a supercell of 96 atoms whose images lie 11.0 Å apart. There, at one mean-value k-point, away from Γ, VASP relaxed 47 defect structures with PBEsol, and then, with r²SCAN, the best at each charge that the defect held. A relaxation stops, often at its first step in the second functional, once it is predicted to gain under 4 meV more in the first or 8 meV in the second, and that gain is counted. One that runs out of steps may have up to 50 meV left. The size correction (after Kumagai and Oba) uses a static permittivity of 19 to 47 by axis.", "The remaining notes are on the crystal's structure and ground state.", "A real form can lie above another if it is made at high pressure or temperature. DFT can also misrank two forms, as r²SCAN puts rutile above anatase, and hcp Co above bcc.", "The gap in r²SCAN is typically 20 to 30% too narrow, by our tests."], "caution": "Some of these results are doubtful; see the notes after them.", "structure": {"cell": {"a": 4.737, "b": 5.632, "c": 4.942, "beta": 92.15}, "sites": [["In", "2e", 0, 0.2005, 0.25], ["V", "2f", 0.5, 0.6809, 0.25], ["O", "4g", 0.2515, 0.1235, 0.611], ["O", "4g", 0.2897, 0.4032, 0.0441]], "relaxed_in": "r²SCAN", "starting_structure": "a calculated one from the Materials Project"}, "values": {"host_band_gap_eV": 3.04, "stable_charges": [3, 2, 1, -3], "transition_levels": [{"charges": "+3/+2", "above_valence_band_eV": 0.25, "below_conduction_band_eV": 2.78}, {"charges": "+2/+1", "above_valence_band_eV": 1.24, "below_conduction_band_eV": 1.8}, {"charges": "+1/-3", "above_valence_band_eV": 1.45, "below_conduction_band_eV": 1.58}], "formation_energy_with_fermi_level_at_valence_band_top_eV": {"+3": 1.26, "+2": 1.51, "+1": 2.75, "0": 4.56, "-1": 6.25, "-2": 7.34, "-3": 8.55}, "formation_energy_with_fermi_level_in_mid_gap_eV": 4.0, "growth_for_these_energies": {"favours_the_defect": "most", "chemical_potentials_from_elements_at_0_K_eV": {"In": -2.98}, "in_equilibrium_with": ["the phases into which the crystal would decompose, in its place", "O₂ gas at 1000 K and 1 bar", "solid In₂O₃ from the Materials Project"]}, "opposite_growth": {"chemical_potentials_from_elements_at_0_K_eV": {"In": -1.98}, "in_equilibrium_with": ["the phases into which the crystal would decompose, in its place", "solid In₂O₃ from the Materials Project", "solid InV₃O₉ from Alexandria", "solid V₆O₁₃ from the Materials Project"], "adds_to_formation_energy_eV": 1.0}, "unpaired_electrons": {"+3": 0, "+2": 1, "+1": 2, "-3": 0}}, "ground_state": {"method": "r²SCAN", "program": "our DFT code", "energy_above_hull_meV_per_atom": 57, "magnetic_order": "none"}, "notes_on_the_results": {"notes": ["Aligned by the mean electrostatic potential, HSE06's valence-band top lies 0.66 eV below r²SCAN's, and its conduction-band bottom 0.43 eV above r²SCAN's, whose gap is 1.94 eV with the supercell's settings. Unless it is said below, a deep level stays put while those edges move, so its depth changes by that edge's shift.", "The level (+1/−3) takes more than one electron at once (negative U), and there the charge 0 lies 0.36 eV higher, −1 lies 0.60 eV higher and −2 lies 0.24 eV higher.", "At a charge of −3, its 6 nearest O (at first 2.08 to 2.30 Å away) move about 0.05 Å outwards. At a charge of +1, with two unpaired electrons and 91% of the atoms' spin on two O, one O atom nearby moves 1.9 Å, into the empty site, and then has 1 O at 1.23 Å. At a charge of +2, with one unpaired electron and 71% of the atoms' spin on two O, one O atom nearby moves 2.3 Å, into the empty site, and then has 2 O at 1.37 Å. At a charge of +3, one O atom nearby moves 2.4 Å, into the empty site, and then has 2 O at 1.30 Å.", "At a charge of −1 it or the atoms near it can rearrange, but the best such structure that was found misses being stable by 0.60 eV where it comes nearest: one O atom nearby moves 1.0 Å, and then has 1 O at 1.42 Å, while one other O atom moves 0.8 Å.", "These energies put the crystal 12 meV per atom above its competing phases of other formulas, which is within the functional's error, so it is taken as level with them, which narrows the chemical potentials' range or fixes them.", "At a charge of +2 the defect can capture an electron from the conduction-band bottom, which frees 1.80 eV. Its luminescence isn't settled, since with the atoms held the charge of +1 didn't stay on the defect, so these numbers are only for information. The atoms then move, by 11.4 amu^½ Å in mass-weighted distance, and give 1.42 eV to phonons, so the emission peaks at 0.38 eV. Of that relaxation, 0.17 eV is the correction for the cell's size, mostly for the ions' polarisation beyond it. The motion and its forces are only those within the cell. By the forces that set off that motion, the phonons' mean energy is 21 meV, and so the Huang–Rhys factor is 68. That makes the band 0.41 eV wide at half its height in the cold, and 0.66 eV at 300 K. The two states' parabolas cross 0.03 eV up, which is the classical barrier to capture without light. Any error in HSE06's gap passes into these energies.", "At a charge of −1 or above, the vacancy's holes can bond the anions around it in many ways. So further starting structures brought those anions together, or moved one towards the empty site. The most promising new structures, if any, were also relaxed in r²SCAN, and count where it finds them clearly lower. A still lower one isn't ruled out. That near the valence-band top, and at so high a charge, (+3/+2) may not lie in the gap at all, given the error of the correction for the cell's size.", "O₂ is taken as no richer than at 1000 K and 1 bar, and all else is at 0 K. With the Fermi level less than 0.18 eV below the conduction-band bottom its energy is below zero, so it would form until it had pushed the Fermi level back.", "The level (+3/+2) lies inside r²SCAN's own valence band, and would leave the gap if it moved with that edge to HSE06's. By this method, the last hole at a charge of +3 is bound hardly more deeply, if at all, than one that traps itself in the perfect crystal, which gains perhaps 0.20 eV with its self-interaction avoided. So it may belong or pass to the host, and that charge may not be stable. Each charge's spin was chosen at a k-point that splits degenerate levels, and in PBEsol unless another came close there, so a higher one may be the true one. Only the nearest neighbours are listed, so longer bonds may be left out. In such a compound of V, HSE06's gap may be too wide as well as too narrow, and the levels' depths err with it. The edges' error also passes into the formation energies of charged states, and of those with a shallow or localised carrier.", "The remaining notes are on the crystal's structure and ground state.", "The crystal lies 57 meV per atom above another structure of this formula, a measured one (COD 2106117) in space group Cmcm."]}, "run_times": {"this_property": ["Our DFT code, r²SCAN single point (12 atoms, 72 k-points): 10 s on 4 vCPUs (AMD EPYC).", "Our DFT code, HSE06 single point with band energies (12 atoms, 72 k-points, bands at 2 k-points): 41 s on 16 vCPUs (AMD EPYC).", "Our DFT code, r²SCAN single point with band energies (12 atoms, 160 k-points, bands at 4 k-points): 9 s on 4 vCPUs (AMD EPYC).", "Our DFT code, r²SCAN DFPT Γ-point phonons, permittivity and Born charges with their ground state (12 atoms, 108 k-points, further k-points of its own for the field's response): 29 s on 16 vCPUs (AMD EPYC).", "pydefect, finite-size charge corrections, 59 runs: 2 to 5 s each on 4 vCPUs, summing to 2.4 min.", "Its runs, timed or not, include those on the perfect crystal, and any on an element, but not those behind its hull of competing phases."]}}